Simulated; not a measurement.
{"formula": "WMnB", "space_group": "Pnma", "property": "magnetic ground state among collinear orders", "method": {"name": "r²SCAN", "program": "dft", "known_error": "On metals of V to Ni other than oxides and halides in our tests, it told rightly whether a magnet has a net moment or is an antiferromagnet in 82 of 96, made strong magnets' net moments 14% too large on average, and gave moments to 13 of 22 that have no magnetic order. Its competing phases and elements may have used any of our builds. Put on one zero, their energies agreed within 0.13 meV per atom in nine of ten, but about one magnetic run in fifty ended in another state."}, "notes": ["The moments are spins alone, and a site's is that within a sphere whose radius is about 0.4 of its atom's shortest bond.", "The values with spin–orbit coupling rest on a further run, with no atom moved and the spins started along c. All the others leave it out.", "The polarisation is averaged over about 0.1 eV.", "Moments that are too large can reverse the polarisation's sign, as they do in iron.", "In our tests r²SCAN made most magnetic metals' net moments too large, a few by over half. A weak moment can be several times too large, and even a large one may not be real."], "caution": "Some of these results are doubtful; see the notes after them.", "values": {"magnetic_order": "ferromagnetic", "kind_of_order_is_decided_in_this_method": true, "net_moment_μB_per_formula_unit": 1.91, "magnetisation_T": 0.7, "site_moments_μB": {"W": -0.06, "Mn": 1.92, "B": -0.06}, "spin_polarisation_at_fermi_level_percent": 12, "with_spin_orbit": {"sizes_of_spin_moments_μB": {"Mn": 1.91}, "net_spin_moment_μB_per_formula_unit": 1.9}, "without_it_on_the_same_k_points": {"sizes_of_spin_moments_μB": {"Mn": 1.9}, "net_spin_moment_μB_per_formula_unit": 1.9}, "list_of_orders": [{"order": "parallel spins", "energy_meV_per_magnetic_atom": 0}, {"order": "spins opposed in none of the Mn–Mn pairs at 2.42 Å and all at 3.95 Å", "energy_meV_per_magnetic_atom": 64}, {"order": "spins opposed in none of the Mn–Mn pairs at 2.42 Å and half at 3.95 Å", "energy_meV_per_magnetic_atom": 68}, {"order": "spins opposed in all of the Mn–Mn pairs at 2.42 Å and all at 3.95 Å", "energy_meV_per_magnetic_atom": 113}]}, "structure": {"cell": {"a": 5.826, "b": 3.157, "c": 6.937}, "sites": [["W", "4c", 0.0313, 0.25, 0.1727], ["Mn", "4c", 0.1418, 0.25, 0.5582], ["B", "4c", 0.2646, 0.25, 0.8648]], "relaxed_in": "r²SCAN", "starting_structure": "a calculated one from the Alexandria database"}, "ground_state": {"method": "r²SCAN", "program": "dft", "energy_above_hull_meV_per_atom": 4}, "notes_on_the_results": {"notes": ["By their coarse meshes of k-points, the list's energies can be several meV off.", "Learned potentials relaxed some other structures of this formula and put them higher, and DFT didn't calculate them, so one may still be lower.", "This is the lowest state found from 19 collinear starts. The list's distances and energies, per Mn, are from rougher runs with fewer k-points, on the structure relaxed from parallel spins. With the two compared states relaxed and with the full k-points, the best other state lies 64 meV per Mn higher. The list leaves out further states, from +152 up."]}}